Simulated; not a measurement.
{"formula": "Sr2CaAl2Ge2", "space_group": "Immm", "property": "plasma frequency and Fermi velocity", "method": {"name": "r²SCAN", "program": "The DFT code and BoltzTraP2 26.3.1", "known_error": "In our tests on 28 metals, its plasma frequencies missed the measured ones by 13% in the median and were mostly too high, most of all in the magnets Fe and FeSn, at 1.7 and 2.6 times the measured."}, "notes": ["BoltzTraP2 interpolated the bands from 477 irreducible k-points. The sums over the Fermi surface are at 300 K, without spin–orbit coupling. The plasma frequency is Drude's, unscreened. All electrons are taken to have one mean free path λ, which isn't calculated. Correlations that make electrons heavier are left out."], "values": {"plasma_frequency_eV": 2.34, "rms_fermi_velocity_1e5_m_per_s": 4.51, "resistivity_times_mean_free_path_1e-16_ohm_m2": 43.1, "lowest_plasma_frequency_eV": 0.77, "highest_plasma_frequency_eV": 2.89, "resistivity_times_mean_free_path_along_best_axis_1e-16_ohm_m2": 25.6, "resistivity_times_mean_free_path_along_worst_axis_1e-16_ohm_m2": 411}, "structure": {"cell": {"a": 4.183, "b": 4.761, "c": 19.197}, "sites": [["Sr", "4i", 0, 0, 0.1836], ["Ca", "2b", 0, 0.5, 0.5], ["Al", "4j", 0.5, 0, 0.4348], ["Ge", "4i", 0, 0, 0.3607]], "relaxed_in": "r²SCAN", "starting_structure": "a calculated one from the Open Quantum Materials Database"}, "ground_state": {"method": "r²SCAN", "program": "dft", "energy_above_hull_meV_per_atom": 23, "magnetic_order": "none"}, "notes_on_the_results": {"notes": ["The plasma frequency is 2.89 eV along a, 2.74 along b and 0.77 along c, with a root mean square of 2.34. On their own k-mesh, these sums have 0.28 states per eV and atom at the Fermi level.", "The resistivity times λ is 25.6 × 10⁻¹⁶ Ω m² along a, 35.5 along b and 411 along c, with a harmonic mean of 43.1."]}, "run_times": {"this_property": ["r²SCAN single point with band energies (7 atoms, 240 k-points, bands at 76 k-points): 17 s on 4 vCPUs (AMD EPYC).", "r²SCAN single point with band energies, 4 runs (7 atoms, 240 k-points): from 13 s (bands at 214 k-points) to 16 s (bands at 477 k-points) on 16 vCPUs (AMD EPYC), summing to 57 s.", "BoltzTraP2, band interpolation and Boltzmann transport, 3 runs (7 atoms, 3 bands): from 3 s (76 irreducible k-points) to 4 s (477 irreducible k-points) on 4 vCPUs (AMD EPYC), summing to 10 s.", "Together these used 17 vCPU-minutes."]}}